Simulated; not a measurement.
{"material": "amorphous Sb₃₄Ge₂₄As₁₁Te₃₁", "family": "selector and phase-change alloys", "design": {"base": "Sb", "second": "Te", "second_percent": 31, "third": "Ge", "third_percent": 24, "fourth": "As", "fourth_percent": 11}, "nominal_atomic_percent": {"As": 11.0, "Ge": 24.0, "Sb": 34.0, "Te": 31.0}, "method": "One cell of this glass, which learned potentials quenched from the melt and DFT then relaxed. One cell's values scatter about the glass's. The melts were cooled under a load, which was chosen to bring six trial glasses near their measured densities. So fast a quench leaves more disorder than a real glass has, and the composition may really crystallise or unmix. The cells were relaxed in r²SCAN+rVV10 at one k-point, without spin, first by VASP and then more tightly by our DFT code, which moved this cell's atoms by up to 0.19 Å. The density, the neighbours, the spectrum and HSE06's levels are our DFT code's, of the cells as it left them. The moduli, the formation energy and any dielectric constant are VASP's, of the cells as VASP had left them. A cell counts as relaxed if no force is over 0.15 eV/Å. A learned potential proposes how the ions follow a strain or a field, and directions in which it slides are pinned. That can leave one cell's modulus a fifth too high. The moduli are Voigt's averages, an upper bound. Neighbours are counted within 0.4 Å of the sum of their covalent radii but not across four-membered rings, and their means are over the atoms. The mean bond length averages each kind of bond's median. The formation energy is from the elements' crystals and molecules, whose runs had their own cutoff and k-meshes, with no correction. The electrons' responses are plain r²SCAN's. The spectrum is our DFT code's, of independent electrons on a 2×2×2 mesh, with the empty bands raised by HSE06's shift. Tauc's line is fitted where α is 100,000 to 400,000 per cm. The index is at 1550 nm, from that spectrum alone. The index leaves out the defects' absorption, below the Tauc gap or under 0.25 eV in r²SCAN. A nearly gapless cell's index can be a fifth from the others'. In plain r²SCAN this cell's gap is 0.42 eV at Γ, but 0.19 eV on the spectrum's mesh, so a gap at Γ overstates its band gap.", "check_against_measurements": {"summary": "Against measurements on chalcogenide films and glasses, this method's mean error, and its root-mean-square error in a change, were: density 3% low and 4% (32 cases, and 1 with no value); Young's modulus 14% low and 20% (32 cases); index 7% high and 11% (18 cases); dielectric constant κ 4% high and 24% (8 cases, and 2 with no value); Tauc gap 22% low and 29% (27 cases). Over amorphous materials of all sorts, they were 1% high and 2% for 50 bond lengths, and 1% high and 13% for 53 coordination numbers. Between like materials the Tauc gap did no better than predicting no change. There were too few cases to judge dielectric constant κ. No formation energy or thermal conductivity was compared. The check didn't have our DFT code's relaxation, spectra and levels, so the errors with those are untested.", "properties": {"density": {"bar": "met", "least_change_taken_as_resolved": "10%"}, "Young's modulus": {"bar": "missed, with an error in a change of 20%, against a bar of 13% and 44% for predicting no change", "least_change_taken_as_resolved": "22%"}, "refractive index": {"bar": "missed, with an error in a change of 11%, against a bar of 3.5% and 22% for predicting no change", "least_change_taken_as_resolved": "13%"}, "mean bond length": {"bar": "missed, with an error in a change of 2.7% among films, against a bar of 2% and 22% for predicting no change", "least_change_taken_as_resolved": "4%"}, "mean coordination number": {"bar": "missed, with an error in a change of 13% (15% among films), against a bar of 10% and 69% for predicting no change", "least_change_taken_as_resolved": "17%"}}, "failed": {"Tauc gap, between like materials": "an error in a change of 29%, against a bar of 9% and 24% for predicting no change"}}, "atoms_in_the_cell": {"As": 11, "Ge": 25, "Sb": 35, "Te": 32}, "density_g_per_cm3": 5.651, "youngs_modulus_gpa": null, "mean_coordination": 3.049, "mean_bond_length_angstrom": 2.728, "formation_energy_ev_per_atom": 0.089, "refractive_index": 5.127, "tauc_gap_ev": 0.39, "bulk_modulus_gpa": null, "shear_modulus_gpa": null, "hse06_gap_between_levels_at_gamma_ev": 0.599, "failures": ["It gave no response to a field. As VASP had left it, its gap in r²SCAN is under 0.25 eV, which is too narrow for a finite field."], "structure_from_the_learned_potential": {"cubic_cell_side_angstrom": 14.662, "positions_angstrom": {"As": [[8.731, 1.994, 9.662], [9.041, 6.525, 1.107], [1.527, 5.174, 1.794], [11.893, 9.366, 3.177], [13.714, 9.95, 4.757], [1.536, 4.155, 5.49], [8.475, 6.051, 11.563], [4.777, 2.795, 3.639], [14.306, 6.474, 2.825], [11.317, 13.294, 3.919], [6.888, 8.561, 13.778]], "Ge": [[7.822, 12.339, 3.163], [11.234, 7.257, 0.23], [2.68, 1.465, 12.724], [9.831, 6.861, 6.73], [10.086, 3.738, 0.696], [5.894, 6.574, 2.36], [13.191, 8.225, 1.41], [2.47, 12.078, 4.798], [9.873, 2.418, 11.779], [10.573, 4.746, 11.396], [10.084, 0.577, 3.034], [4.353, 8.294, 13.025], [11.208, 11.541, 2.154], [12.948, 10.763, 9.33], [8.607, 8.489, 11.971], [5.407, 11.992, 3.091], [6.482, 10.934, 13.437], [3.147, 4.654, 3.743], [10.729, 0.893, 8.748], [14.643, 14.12, 9.111], [14.174, 3.126, 4.364], [5.847, 11.319, 11.117], [8.959, 11.182, 1.29], [6.195, 14.087, 8.329], [6.977, 5.482, 13.555]], "Sb": [[13.989, 7.769, 10.751], [2.548, 12.138, 12.956], [11.599, 0.867, 6.26], [2.797, 3.678, 9.376], [6.992, 5.647, 9.314], [7.834, 14.244, 10.483], [1.096, 8.374, 3.985], [11.344, 4.439, 3.528], [2.019, 1.223, 1.997], [4.678, 13.728, 11.778], [8.688, 5.667, 3.647], [7.673, 8.741, 1.677], [6.682, 8.365, 8.293], [11.564, 5.028, 8.908], [12.031, 1.002, 12.669], [2.847, 5.104, 13.96], [2.828, 2.216, 6.862], [8.903, 4.529, 7.495], [0.215, 11.924, 3.335], [8.189, 8.699, 5.788], [5.449, 3.309, 6.221], [14.621, 3.092, 1.14], [6.307, 14.401, 14.384], [8.102, 10.236, 9.927], [14.463, 9.816, 14.305], [6.696, 3.993, 2.162], [0.982, 6.445, 6.991], [4.017, 10.14, 7.685], [9.669, 2.52, 4.887], [11.538, 12.794, 12.411], [9.178, 12.808, 5.481], [1.86, 10.118, 1.716], [8.539, 12.602, 13.742], [4.71, 12.035, 0.444], [3.771, 0.074, 9.158]], "Te": [[6.36, 11.725, 7.206], [3.705, 9.956, 10.524], [12.957, 1.528, 10.031], [3.852, 7.509, 0.937], [10.896, 9.111, 13.063], [0.521, 9.344, 8.759], [14.234, 12.377, 11.235], [10.295, 10.421, 6.428], [4.604, 6.593, 4.68], [8.093, 2.803, 13.644], [11.433, 1.376, 0.994], [7.5, 0.202, 2.489], [0.223, 0.56, 4.11], [12.875, 12.525, 0.408], [2.208, 12.366, 7.393], [4.787, 5.887, 11.824], [13.064, 12.699, 7.43], [12.096, 6.39, 5.497], [10.953, 7.83, 8.954], [4.281, 2.617, 14.584], [3.5, 6.223, 8.253], [0.671, 3.307, 12.917], [7.065, 0.95, 6.398], [4.061, 13.998, 4.026], [1.219, 14.394, 14.238], [5.272, 2.484, 10.008], [14.575, 5.302, 9.529], [10.193, 13.078, 9.304], [13.509, 2.773, 6.93], [1.239, 7.617, 12.918], [11.985, 5.009, 13.64], [4.179, 10.042, 4.272]]}}, "structure_relaxed_by_dft": {"cubic_cell_side_angstrom": 14.779, "positions_angstrom": {"As": [[8.867, 2.021, 9.617], [8.982, 6.658, 1.207], [1.462, 5.364, 1.732], [12.023, 9.47, 3.25], [13.891, 10.149, 4.734], [1.565, 4.137, 5.597], [8.541, 5.99, 11.685], [4.78, 2.864, 3.656], [14.368, 6.558, 2.933], [11.376, 13.313, 4.035], [7.073, 8.944, 13.858]], "Ge": [[7.903, 12.327, 3.104], [11.242, 7.23, 0.333], [2.543, 1.219, 13.134], [9.937, 6.916, 6.754], [9.884, 3.583, 0.764], [6.011, 6.666, 2.476], [13.225, 8.224, 1.47], [2.523, 12.22, 4.695], [9.921, 2.393, 11.802], [10.694, 4.76, 11.591], [10.185, 0.526, 3.143], [4.65, 8.374, 13.207], [11.362, 11.604, 2.212], [13.576, 11.051, 9.786], [8.784, 8.401, 12.137], [5.484, 12.013, 2.869], [6.849, 11.346, 13.402], [3.04, 4.711, 3.733], [10.854, 0.808, 8.844], [0.098, 14.466, 8.843], [14.246, 3.263, 4.537], [6.339, 11.756, 11.005], [9.177, 11.279, 1.218], [6.199, 14.264, 8.345], [7.043, 5.328, 13.667]], "Sb": [[14.13, 8.036, 10.636], [2.56, 11.901, 12.508], [11.886, 0.781, 6.371], [2.776, 3.601, 9.336], [7.093, 5.702, 9.37], [7.738, 14.483, 10.551], [1.076, 8.454, 4.009], [11.322, 4.4, 3.556], [1.821, 1.369, 2.088], [4.433, 14.057, 12.001], [8.721, 5.721, 3.738], [7.759, 8.975, 1.67], [6.783, 8.444, 8.481], [11.626, 5.012, 9.009], [11.946, 0.826, 12.762], [2.732, 5.109, 13.947], [2.929, 1.982, 6.911], [8.961, 4.601, 7.514], [0.298, 12.011, 3.167], [8.221, 8.737, 5.898], [5.425, 3.264, 6.264], [14.608, 3.301, 1.168], [5.658, 14.611, 14.499], [8.416, 10.088, 10.103], [14.553, 9.778, 14.474], [6.734, 4.049, 2.302], [0.962, 6.413, 6.972], [4.11, 10.394, 7.738], [9.848, 2.389, 5.054], [11.313, 12.72, 12.649], [9.177, 12.828, 5.431], [1.88, 10.077, 1.673], [8.776, 13.125, 14.092], [4.78, 11.964, 0.256], [3.755, 0.138, 9.072]], "Te": [[6.478, 11.869, 7.317], [4.1, 10.224, 10.652], [13.077, 1.466, 10.203], [3.997, 7.376, 0.852], [11.135, 8.95, 13.136], [0.712, 9.494, 8.682], [0.232, 13.001, 11.199], [10.306, 10.482, 6.484], [4.522, 6.629, 4.655], [8.051, 2.677, 13.607], [11.422, 1.361, 1.031], [7.66, 0.094, 2.495], [0.041, 0.655, 4.165], [12.878, 12.645, 0.385], [2.333, 12.593, 7.326], [4.888, 5.971, 11.953], [13.148, 12.726, 7.69], [12.163, 6.434, 5.394], [11.091, 7.807, 8.992], [4.187, 2.684, 14.735], [3.455, 6.198, 8.367], [0.512, 3.234, 13.155], [6.995, 0.901, 6.296], [4.119, 14.061, 3.787], [1.26, 14.326, 0.038], [5.155, 2.457, 10.291], [14.661, 5.444, 9.531], [10.1, 13.187, 9.505], [13.584, 2.871, 7.092], [1.167, 7.793, 12.886], [11.89, 4.86, 14.011], [4.211, 10.197, 4.264]]}}, "structure_as_vasp_had_left_it": {"cubic_cell_side_angstrom": 14.778, "positions_angstrom": {"As": [[8.922, 2.019, 9.611], [8.969, 6.66, 1.181], [1.465, 5.389, 1.735], [11.968, 9.441, 3.295], [13.836, 10.08, 4.807], [1.565, 4.15, 5.577], [8.556, 5.999, 11.703], [4.745, 2.84, 3.621], [14.341, 6.545, 2.946], [11.331, 13.326, 4.045], [7.081, 8.986, 13.853]], "Ge": [[7.849, 12.352, 3.114], [11.233, 7.244, 0.314], [2.546, 1.266, 13.006], [9.924, 6.905, 6.758], [9.928, 3.6, 0.767], [6.013, 6.663, 2.489], [13.189, 8.229, 1.501], [2.483, 12.179, 4.78], [9.969, 2.401, 11.801], [10.724, 4.777, 11.594], [10.146, 0.535, 3.132], [4.657, 8.406, 13.224], [11.331, 11.584, 2.256], [13.516, 10.954, 9.654], [8.797, 8.422, 12.13], [5.426, 12.049, 2.87], [6.85, 11.394, 13.411], [3.045, 4.714, 3.713], [10.905, 0.786, 8.847], [0.132, 14.375, 8.876], [14.264, 3.246, 4.504], [6.337, 11.786, 11.008], [9.149, 11.298, 1.24], [6.21, 14.262, 8.335], [7.059, 5.319, 13.69]], "Sb": [[14.144, 8.004, 10.63], [2.517, 11.905, 12.575], [11.9, 0.759, 6.352], [2.832, 3.63, 9.357], [7.083, 5.694, 9.397], [7.763, 14.482, 10.542], [1.054, 8.434, 4.035], [11.292, 4.402, 3.543], [1.865, 1.307, 1.993], [4.426, 13.994, 11.935], [8.681, 5.713, 3.722], [7.747, 8.983, 1.671], [6.791, 8.438, 8.477], [11.642, 4.99, 8.997], [11.997, 0.843, 12.777], [2.757, 5.166, 13.975], [2.919, 2.043, 6.9], [8.961, 4.578, 7.537], [0.228, 11.982, 3.275], [8.212, 8.722, 5.872], [5.435, 3.286, 6.215], [14.643, 3.297, 1.152], [5.71, 14.685, 14.419], [8.428, 10.1, 10.085], [14.504, 9.804, 14.51], [6.694, 4.037, 2.253], [0.961, 6.413, 6.991], [4.13, 10.341, 7.798], [9.825, 2.388, 5.073], [11.338, 12.725, 12.679], [9.133, 12.842, 5.455], [1.841, 10.109, 1.719], [8.797, 13.161, 14.108], [4.755, 12.054, 0.234], [3.767, 0.172, 9.082]], "Te": [[6.476, 11.856, 7.316], [4.12, 10.196, 10.701], [13.129, 1.441, 10.202], [3.999, 7.457, 0.894], [11.164, 8.97, 13.113], [0.738, 9.438, 8.639], [0.133, 12.857, 11.185], [10.283, 10.484, 6.489], [4.533, 6.609, 4.679], [8.097, 2.673, 13.608], [11.457, 1.365, 1.058], [7.609, 0.118, 2.457], [0.12, 0.651, 4.14], [12.881, 12.628, 0.452], [2.375, 12.587, 7.422], [4.885, 5.996, 11.968], [13.162, 12.714, 7.605], [12.152, 6.421, 5.391], [11.092, 7.801, 8.993], [4.198, 2.656, 14.678], [3.485, 6.23, 8.36], [0.549, 3.313, 13.126], [6.973, 0.888, 6.258], [4.023, 14.056, 3.834], [1.189, 14.35, 14.641], [5.235, 2.475, 10.279], [14.684, 5.394, 9.55], [10.133, 13.165, 9.524], [13.6, 2.859, 7.071], [1.142, 7.788, 12.922], [11.935, 4.874, 14.021], [4.208, 10.192, 4.261]]}}, "notes_on_the_results": {"why_null": "Values of youngs_modulus_gpa, bulk_modulus_gpa and shear_modulus_gpa that aren't known to be sound are left out."}, "run_times": ["melt and quench on a learned NEP in LAMMPS, and an anneal on PET-MAD-S 1.6, 6 runs (97 to 103 atoms): 742 to 924 s each on 4 vCPUs (AMD EPYC, Intel Xeon).", "r²SCAN+rVV10 relaxation in our DFT code, 6 runs (97 to 103 atoms): 62 to 294 s each on 8 vCPUs (AMD EPYC, Intel Xeon).", "r²SCAN optical spectrum and HSE06 levels in our DFT code, 6 runs (97 to 103 atoms): 125 to 312 s each on 16 vCPUs (AMD EPYC, Intel Xeon)."]}